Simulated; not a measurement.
{"what": "The least recoil energy that knocks Cl off a surface, as in sputtering and in the ion step of plasma atomic layer etching", "surface": "Si₀.₅Ge₀.₅(100)-(2×1), with one Cl on each dimer atom", "kick": "It's given to the Cl atom, along the outward normal.", "series": "Other records change the material, its ending, the modifier, its coverage, the kicked atoms or the angle.", "method": "Born–Oppenheimer molecular dynamics in plane-wave PAW DFT, with r²SCAN in VASP, a cutoff of 400 eV and no dipole correction. It has a shifted 2×2 mesh, Gaussian smearing of 0.08 eV, whose free energy it follows, and the PAW files Cl, Ge, H and Si.", "search": "The kicked atoms are given one common velocity, and the rest start still, at 0 K. Velocity Verlet moves them on VASP's forces, with no thermostat and a time step that keeps each move under about 0.1 Å. As bonds stretch, the electrons are solved again from spin-polarised starts, and a lower state is taken. A trial near the threshold then goes back to about where that state became the lower. The energy that it still gains is added to the outward motion of the kicked atoms and their ligands. A trial ends once the leading atom has turned back, or has come clear, with whatever it carries, by 2.5 Å more than the covalent radii's sum and at least 4 Å, or by 0.8 Å less once it's over the whole slab and pulled by under 0.2 eV/Å. One that does neither in 1.6 ps or 700 steps, or that nears the slab's next image, counts as not leaving. One that is clear counts as leaving if it has energy to spare. That is its kinetic energy along the normal, less the binding that remains and the numerical drift of the total energy, of which a hot molecule, or one with atoms that weren't kicked, is charged only its rise's share. The binding comes from the slab and the fragment calculated apart, each neutral and as it stands. Kicks are tried until one that takes it off and one that doesn't lie within 6%. That assumes that a stronger kick never does less, which can fail where the atom runs into others or can take them with it. Where that seemed likely, a weaker kick was tried too.", "limits": "This is one site and one direction, and counts only the first flight. What leaves is taken to be neutral, and the electrons stay in their lowest state that was found. Their total spin is free to change, which a real flight may be too quick for, and would then cost more. There are no vibrations, which would spread the threshold, and no spin–orbit coupling, which would lower it for a heavy open-shell atom. It isn't the ion energy at which sputtering begins, since an ion passes on only part of its energy, and that has to be turned outwards.", "check_against_measurements": "Three thresholds in r²SCAN were checked against electron-beam damage. A threshold's largest part is the energy to free an atom, which was checked by 24 elements' cohesive energies, without zero-point or spin–orbit terms. In r²SCAN those are a mean of 0.36 eV (6%) off, and the differences between elements 0.51 eV (25%), of which 94% have the right sign. The three thresholds meet the marks that were set beforehand, and those differences miss theirs, of 20%. Neither check has a surface of this sort, so it's unchecked.", "slab": "Cl₈Ge₂₈H₁₆Si₂₈, over 122 Å². The slab was cut from the bulk crystal, with 7 atomic layers and an H-capped back. The lowest 2 layers and their H are held. The alloy is one random arrangement, with each layer half Ge and every dimer Si–Ge, whereas Ge gathers at a real face. Its lattice is r²SCAN+rVV10's, from our DFT code. Its free atoms were relaxed in r²SCAN in VASP, to a largest force of 0.04 eV/Å.", "threshold_in_r²SCAN": {"eV": 3.93, "between_eV": [3.803, 4.012], "found": "where the spare energy vanishes, by interpolation", "the_Cl_leaves_just_above_it_as": "Cl", "ratio_to_the_frozen_removal_energy": 1.11}, "the_kicked_atoms": {"about": "In r²SCAN, before the kick. Bonds are judged by distance, up to 1.25 times the covalent radii's sum, but none is counted between a compound's cations, and only one for an H on a non-metal. Bader's charges scatter by about 0.1 e between like atoms, and divide a bond between the host's own atoms unreliably.", "kicked_mass_Da": 35.5, "depth_of_the_Cl_under_the_highest_atom_Å": 0.0, "bonds_to_the_rest_Å": {"Cl–Ge": [2.17]}, "Bader_charges_e": {"the_kicked_Cl": -0.51, "mean_of_the_atoms_that_hold_it": {"Ge": 0.4}}, "the_slab's_gap_on_these_k_points_eV": 1.51}, "frozen_removal_energy": {"about": "The energy to take the kicked atoms far away with every atom frozen, theirs and the slab's, as single points on the r²SCAN structure. The slab and the free atoms are each neutral, and each the lowest that a few starting spins led to. The other methods start from r²SCAN's electronic states, and only rVV10 has long-range dispersion. Nothing relaxes, so it's more than a desorption energy.", "eV": {"r²SCAN": 3.55, "r²SCAN+rVV10": 3.67, "PBEsol": 3.8, "RPBE": 3.27, "HSE06": 3.54}, "the_methods": "agree that it costs energy", "spread_eV": 0.53, "spread_%_of_r²SCAN's": 15.0, "moments_in_r²SCAN_μB": {"free Cl": 1, "the slab that is left": 1.0}}, "trials_in_r²SCAN": [{"kick_eV": 3.803, "outcome": "Cl comes clear, but would fall back", "after_fs": 137, "steps_calculated": 43, "highest_rise_Å": 2.76, "kinetic_energy_along_the_normal_eV": 0.13, "binding_that_remains_eV": 0.26, "spare_eV": -0.16, "gained_by_changes_of_spin_state_eV": 0.03, "drift_of_the_total_energy_%_of_the_kick": 0.8}, {"kick_eV": 4.012, "outcome": "Cl leaves", "after_fs": 110, "steps_calculated": 37, "highest_rise_Å": 2.77, "kinetic_energy_along_the_normal_eV": 0.39, "binding_that_remains_eV": 0.26, "spare_eV": 0.1, "gained_by_changes_of_spin_state_eV": 0.02, "drift_of_the_total_energy_%_of_the_kick": 0.9}, {"kick_eV": 5.276, "outcome": "Cl leaves", "after_fs": 70, "steps_calculated": 31, "highest_rise_Å": 2.73, "kinetic_energy_along_the_normal_eV": 1.79, "binding_that_remains_eV": 0.25, "spare_eV": 1.51, "gained_by_changes_of_spin_state_eV": 0.04, "drift_of_the_total_energy_%_of_the_kick": 0.7}], "the_slowest_flight_that_left": {"about": "In r²SCAN, after the kick of 4.012 eV. The rise, the kinetic energy and the pull are along the normal, for the centre of mass of the kicked atoms with any ligands that hung on them, less any that have broken away. Their moment is that within the PAW spheres, which hold only part of it.", "columns": ["fs", "rise_Å", "kinetic_energy_eV", "the_cell's_potential_energy_eV", "pull_back_eV_per_Å", "moment_μB"], "rows": [[13.2, 0.58, 3.0, 0.99, 2.34, 0.0], [25.19, 1.02, 2.03, 1.87, 1.98, 0.0], [43.29, 1.55, 1.14, 2.66, 1.43, 0.0], [66.33, 2.05, 0.68, 3.14, 0.66, 0.45], [94.15, 2.53, 0.45, 3.4, 0.29, 0.52]], "hardest_pull_eV_per_Å": 2.34, "at_a_rise_of_Å": 0.58, "as_Cl_comes_clear": {"angle_from_the_normal_deg": 20, "kinetic_energy_of_its_sideways_motion_eV": 0.05, "kinetic_energy_of_the_slab_eV": 0.15, "largest_move_of_an_atom_of_the_slab_Å": 0.41}}, "least_energy_of_a_particle_that_could_give_the_kick": {"about": "By the kinematics of one elastic head-on collision, from the r²SCAN threshold. They hold only for one direct hit from behind the atom, as by an electron that has crossed a thin foil, and aren't thresholds for a plasma's ions.", "an_ion_eV": {"He": 10.8, "Ne": 4.25, "Ar": 3.95, "Kr": 4.71, "Xe": 5.87}, "an_electron_keV": 60.0}, "tests_of_the_method": {"The frozen removal energy in r²SCAN on a Γ-centred 3×3 mesh": {"eV": 3.55, "difference_eV": 0.0, "difference_%": 0.0}}, "structure": {"about": "In Å, with atoms counted from 0.", "cell": [[11.067, 0.0, 0.0], [0.0, 11.067, 0.0], [0.0, 0.0, 25.2]], "symbols": ["Si", "Si", "Ge", "Si", "Ge", "Si", "Ge", "Ge", "Ge", "Si", "Ge", "Si", "Si", "Si", "Ge", "Ge", "Si", "Ge", "Ge", "Si", "Ge", "Si", "Si", "Ge", "Si", "Ge", "Si", "Ge", "Si", "Ge", "Ge", "Si", "Ge", "Si", "Si", "Ge", "Si", "Ge", "Ge", "Si", "Ge", "Si", "Si", "Ge", "Ge", "Ge", "Si", "Si", "Si", "Ge", "Si", "Ge", "Si", "Ge", "Si", "Ge", "H", "H", "H", "H", "H", "H", "H", "H", "H", "H", "H", "H", "H", "H", "H", "H", "Cl", "Cl", "Cl", "Cl", "Cl", "Cl", "Cl", "Cl"], "positions": [[8.3, 5.533, 2.954], [0.0, 8.3, 2.954], [8.3, 0.0, 2.954], [0.0, 2.767, 2.954], [2.767, 5.533, 2.954], [5.533, 8.3, 2.954], [2.767, 0.0, 2.954], [5.533, 2.767, 2.954], [9.683, 4.15, 4.337], [1.383, 6.917, 4.337], [9.683, 9.683, 4.337], [1.383, 1.383, 4.337], [4.15, 4.15, 4.337], [6.917, 6.917, 4.337], [4.15, 9.683, 4.337], [6.917, 1.383, 4.337], [0.048, 5.514, 5.697], [2.753, 8.28, 5.735], [0.002, 0.044, 5.757], [2.724, 2.806, 5.667], [5.536, 5.533, 5.717], [8.258, 8.3, 5.681], [5.546, 11.048, 5.709], [8.331, 2.743, 5.78], [1.365, 4.125, 7.12], [4.163, 6.923, 7.209], [1.401, 9.703, 7.06], [4.114, 1.383, 6.987], [6.938, 4.165, 7.062], [9.659, 6.897, 6.987], [6.904, 9.665, 7.156], [9.715, 1.402, 7.216], [2.729, 5.492, 8.589], [5.537, 8.306, 8.631], [2.768, 11.055, 8.376], [5.537, 2.774, 8.367], [8.278, 5.54, 8.375], [11.054, 8.321, 8.365], [8.338, 11.06, 8.613], [0.035, 2.765, 8.564], [4.219, 4.099, 9.932], [6.969, 6.846, 9.847], [4.104, 9.768, 9.846], [6.834, 1.415, 9.926], [9.654, 4.227, 9.862], [1.295, 6.963, 9.918], [9.774, 9.629, 9.896], [1.434, 1.296, 9.824], [6.038, 5.096, 11.123], [8.815, 7.779, 11.086], [5.014, 0.444, 11.127], [7.759, 3.326, 11.128], [10.549, 6.035, 11.148], [2.246, 8.88, 11.09], [0.48, 10.609, 11.078], [3.271, 2.182, 11.109], [7.489, 4.716, 2.039], [9.122, 6.337, 2.039], [0.82, 9.111, 2.042], [10.248, 7.492, 2.04], [7.464, 10.232, 2.009], [9.13, 0.837, 2.006], [10.255, 1.961, 2.027], [0.814, 3.578, 2.035], [3.593, 6.368, 2.0], [1.926, 4.693, 2.019], [6.348, 9.117, 2.04], [4.722, 7.494, 2.027], [1.931, 10.231, 2.012], [3.596, 0.844, 2.008], [6.37, 3.603, 2.013], [4.704, 1.918, 2.013], [5.554, 5.623, 13.038], [8.259, 8.315, 13.113], [5.497, 11.002, 13.046], [8.271, 2.845, 13.179], [11.012, 5.539, 13.074], [2.754, 8.396, 13.142], [11.05, 0.068, 12.993], [2.718, 2.684, 13.144]], "held_atoms": [0, 1, 2, 3, 4, 5, 6, 7, 8, 9, 10, 11, 12, 13, 14, 15, 56, 57, 58, 59, 60, 61, 62, 63, 64, 65, 66, 67, 68, 69, 70, 71], "kicked_atoms": [75], "direction_of_the_kick": [0, 0, 1], "moves_of_over_0.2_Å_by_the_end_of_the_trial_at_4.012_eV": {"Ge 51": [0.06, -0.06, 0.4], "Cl 75": [-0.33, 0.31, 2.77]}}, "run_times": ["r²SCAN relaxation in VASP (80 atoms): 343 s on 32 vCPUs (AMD EPYC).", "single point in VASP (r²SCAN), 7 runs (79 to 80 atoms): 155 to 455 s each on 32 vCPUs (AMD EPYC).", "single points of a free atom or molecule in VASP, in several spin states (r²SCAN) (1 atoms): 31 s on 16 vCPUs (AMD EPYC).", "a leg of a r²SCAN trajectory in VASP, 5 runs (80 atoms): 2,568 to 4,712 s each on 32 vCPUs (AMD EPYC, Intel Xeon).", "single points in VASP (r²SCAN, r²SCAN+rVV10, PBEsol, RPBE), 2 runs (79 to 80 atoms): 172 to 244 s each on 32 vCPUs (AMD EPYC).", "single points of a free atom or molecule in VASP, in several spin states (r²SCAN, r²SCAN+rVV10, PBEsol, RPBE) (1 atoms): 41 s on 16 vCPUs (AMD EPYC).", "r²SCAN single point in VASP, with Bader's charges by critic2 (80 atoms): 169 s on 32 vCPUs (AMD EPYC).", "single points in VASP (r²SCAN, HSE06), 2 runs (79 to 80 atoms): 999 to 1,816 s each on 32 vCPUs (AMD EPYC).", "single points of a free atom or molecule in VASP, in several spin states (r²SCAN, HSE06) (1 atoms): 42 s on 16 vCPUs (Intel Xeon)."]}